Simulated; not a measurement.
{"material": "amorphous Si₉₅Al₅ oxynitride with 33% N", "nominal_atomic_percent": {"Al": 1.86, "N": 20.76, "O": 42.14, "Si": 35.25}, "how_its_cells_were_made": "The learned potential PET-MAD-S 1.6 cooled 6 melts of about 98 atoms (starting temperature 3700 to 4300 K) at 82 to 96 K/ps, with its pressure corrected to DFT's, to 45% of their starting temperature, and then to 300 K in a few ps. VASP, in r²SCAN+rVV10 without spin, then relaxed each glass's atoms and volume at 0 K. Springs kept the hot anions from pairing. So fast a quench leaves more disorder than a real glass has, and the composition may really crystallise or unmix.", "cell": "Number 5 of 6. One cell's values scatter about the glass's.", "atoms_in_the_cell": {"Al": 2, "N": 20, "O": 41, "Si": 34}, "structure": {"method": "A learned potential's quench, last relaxed in r²SCAN+rVV10 by our DFT code.", "cubic_cell_side_angstrom": 10.732, "positions_angstrom": {"Al": [[7.05, 7.32, 2.33], [5.43, 4.5, 3.5]], "N": [[6.67, 1.92, 0.39], [6.81, 7.57, 0.46], [3.96, 8.39, 2.76], [5.54, 6.05, 2.24], [6.55, 9.5, 6.69], [8.01, 10.14, 0.19], [2.3, 6.99, 4.86], [1.4, 6.21, 0.06], [7.5, 3.94, 6.75], [1.1, 9.12, 7.21], [5.53, 2.56, 3.05], [8.61, 3.2, 9.53], [6.01, 10.07, 9.46], [9.23, 8.24, 6.58], [1.87, 0.97, 0.47], [0.38, 1.61, 8.74], [4.22, 6.72, 0.17], [10.63, 7.05, 8.68], [7.46, 1.09, 8.37], [4.89, 10.56, 4.39]], "O": [[6.66, 8.83, 3.06], [10.06, 0.21, 6.44], [6.25, 3.34, 8.89], [4.99, 7.99, 5.11], [0.5, 9.65, 9.8], [2.7, 6.08, 2.27], [9.47, 2.7, 7.11], [2.62, 10.62, 8.85], [9.57, 3.68, 4.66], [0.12, 5.38, 2.29], [0.74, 2.27, 5.73], [3.57, 2.94, 7.8], [0.08, 9.06, 4.64], [2.47, 4.92, 6.54], [8.41, 6.31, 2.56], [3.83, 9.29, 6.79], [1.26, 10.37, 2.85], [9.67, 1.14, 1.23], [1.38, 4.41, 4.32], [0.76, 7.89, 2.23], [7.11, 6.68, 6.77], [4.12, 2.33, 5.3], [5.27, 0.1, 1.85], [9.77, 5.42, 6.55], [3.93, 4.86, 4.26], [5.04, 0.82, 7.18], [6.52, 5.14, 4.7], [0.18, 3.15, 0.34], [2.45, 7.85, 9.08], [0.17, 4.45, 8.95], [6.61, 4.79, 0.21], [0.36, 2.41, 2.96], [5.03, 5.12, 7.04], [7.62, 0.73, 2.63], [3.05, 1.44, 3.05], [9.48, 5.75, 0.14], [2.51, 0.74, 6.52], [7.75, 8.21, 8.77], [3.24, 5.25, 8.98], [8.93, 3.72, 1.88], [9.48, 9.52, 2.44]], "Si": [[1.22, 6.42, 1.75], [2.01, 0.78, 2.03], [10.7, 1.59, 7.03], [2.56, 5.33, 4.96], [5.85, 6.19, 0.48], [5.26, 9.62, 2.96], [10.48, 9.4, 6.17], [0.03, 5.78, 9.87], [2.54, 10.07, 7.33], [0.96, 8.45, 8.8], [10.13, 2.62, 1.64], [3.78, 1.75, 6.75], [7.1, 8.85, 10.14], [5.1, 9.5, 5.77], [7.56, 8.2, 7.15], [6.45, 5.23, 6.29], [7.64, 2.82, 8.1], [2.87, 6.5, 9.91], [9.33, 5.33, 1.73], [6.28, 1.45, 1.99], [1.33, 0.4, 9.75], [7.09, 0.6, 10.05], [3.61, 4.56, 7.59], [9.05, 3.99, 6.15], [10.34, 3.01, 9.54], [8.67, 10.67, 1.65], [6.25, 10.72, 7.89], [4.05, 6.88, 1.89], [4.44, 1.53, 3.93], [0.21, 9.17, 3.03], [3.6, 7.74, 4.33], [0.39, 3.19, 4.43], [7.05, 3.39, 10.3], [9.88, 6.84, 7.22]]}}, "density": {"method": "The volume that VASP's r²SCAN+rVV10 gave after the learned potential's quench.", "known_error": "It was 4% from the measured density (root mean square) in 45 oxide glasses and dense films.", "g_per_cm3": 2.61}, "thermal_conductivity": {"method": "Calculated by the harmonic theory of Allen and Feldman, in r²SCAN+rVV10 without spin, by our plane-wave PAW DFT code. That relaxed the cell's atoms again at its volume, to 0.003 eV/Å, and found its force constants by perturbation theory, at 500 eV and Γ. They were interpolated to 4×4×4 wavevectors, with the long-ranged forces of the Born charges. A mode's diffusivity sums its couplings to the others by the heat flux, and we gave that sum's delta function a Gaussian's standard deviation of 1.7 meV, which is four spacings of the lower half of the modes. The modes have Bose–Einstein statistics, and the structure is frozen at every temperature. Anharmonicity, the long free paths of sound waves, any electrons' heat and a film's interfaces are left out.", "known_error": "It usually reads low, and it failed its check on films. For about 55 bulk oxide glasses at room temperature, it gave a median 0.8 of the measured value, and 0.65 to 1.1 for eight in ten. About a quarter of those were measured as diffusivities, which we multiplied by our own heat capacities. For 19 oxide and nitride films the median was 0.8 too, but that range was 0.5 to 1.6, and it predicted the changes between one laboratory's films no better than assuming none. In–Zn and In–Ga–Zn oxides read 0.45 to 0.75, and no oxide of Hf or Zr could be checked. Other temperatures are nearly unchecked, and the cold values can be much lower still, as Si₃N₄'s was at 100 K.", "at_300_k_w_per_m_k": 1.09, "along_x_y_and_z_at_300_k_w_per_m_k": [0.893, 1.21, 1.17], "by_temperature_w_per_m_k": {"100 K": 0.485, "150 K": 0.715, "200 K": 0.879, "250 K": 1.0, "300 K": 1.09, "400 K": 1.22, "500 K": 1.29, "600 K": 1.34}}, "dielectric_response": {"method": "Perturbation theory in r²SCAN+rVV10 by our DFT code, on a shifted 2×2×2 mesh, with the ions' part from the harmonic modes at Γ. One soft mode can dominate that part in a cell.", "known_error": "These weren't themselves checked against measurements. In 356 oxide cells both constants were a median 2% above those of a method in VASP, whose static constant erred by about 25% against measured oxides. That one was 1.6 to 1.8 times too high for five of nine films with much La or Zr, and only 0.4 to 0.6 of the four highest measured constants, those of Nb₂O₅, SrTa₂O₆, LaLuO₃ and a bismuth borate.", "electronic_dielectric_constant": 2.81, "static_dielectric_constant": 5.81, "mean_born_charges_e": {"Al": 2.77, "N": -2.06, "O": -1.8, "Si": 3.21}}, "run_times": ["r²SCAN+rVV10 relaxation, perturbation theory with a field and Allen–Feldman sums in our DFT code (97 atoms): 376 s on 16 vCPUs (AMD EPYC)."]}